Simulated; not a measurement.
{"formula": "Ti4AsN3", "space_group": "P6_3/mmc", "property": "electric field gradients and quadrupole couplings", "method": {"name": "r²SCAN", "program": "dft", "known_error": "In our tests on 74 crystals, 83 quadrupole couplings of various elements lay typically 10% from the measured ones, and within 25% four times in five, though small ones can be far off."}, "notes": ["The gradients are for atoms at rest. Vzz is the tensor's principal value of largest size. A coupling is the size of eQVzz/h, for the isotope's tabulated quadrupole moment Q (Stone, IAEA, INDC(NDS)-0833, 2021). A site's number counts its element's sites in the structure's order."], "caution": "Some of these results are doubtful; see the notes after them.", "structure": {"cell": {"a": 3.075, "c": 21.598}, "sites": [["Ti", "4e", 0, 0, 0.1632], ["Ti", "4f", "1/3", "2/3", 0.0574], ["As", "2c", "1/3", "2/3", 0.25], ["N", "2a", 0, 0, 0], ["N", "4f", "1/3", "2/3", 0.6112]], "relaxed_in": "r²SCAN", "starting_structure": "a calculated one from the Open Quantum Materials Database"}, "values": {"sites": {"Ti1": {"Vzz_1e21_V_per_m2": 0.66, "asymmetry": 0.0, "isotope": "49Ti", "quadrupole_coupling_size_MHz": 3.95, "highest_NQR_line_MHz": 0.846}, "Ti2": {"Vzz_1e21_V_per_m2": 0.37, "asymmetry": 0.0, "isotope": "49Ti", "quadrupole_coupling_size_MHz": 2.2, "highest_NQR_line_MHz": 0.472}, "As": {"Vzz_1e21_V_per_m2": -8.44, "asymmetry": 0.0, "Vzz_axis": "along c", "isotope": "75As", "quadrupole_coupling_size_MHz": 63.5, "highest_NQR_line_MHz": 31.7}, "N1": {"Vzz_1e21_V_per_m2": -0.67, "asymmetry": 0.0, "isotope": "14N", "quadrupole_coupling_size_MHz": 0.333, "highest_NQR_line_MHz": 0.25}, "N2": {"Vzz_1e21_V_per_m2": -0.02}}}, "ground_state": {"method": "r²SCAN", "program": "dft", "energy_above_hull_meV_per_atom": 69, "magnetic_order": "none"}, "notes_on_the_results": {"notes": ["By Löwdin's projections, As's p orbital along the axis of Vzz holds 1.38 electrons, and the two across it 1.21 each on average. These counts move charge from anions to cations, so they compare only between sites with like neighbours, and to about 0.03 electron. In our tests an imbalance of under 0.2 electron followed the gradient poorly.", "At Ti1, Ti2, N1 and N2, a coarser mesh of k-points may change the gradient by up to a quarter, or by 0.04 × 10²¹ V/m² where it is small.", "At N2 the asymmetry comes out as 0.00, and 14N's coupling and highest NQR line as 0.009 and 0.0068 MHz. Only Vzz is given as a value, and it shows only that the gradient is near zero, since in a metal so small a one may be mostly the k-mesh's noise."]}, "run_times": {"this_property": ["r²SCAN single point with electric field gradients (16 atoms, 1,323 k-points): 12 s on 16 vCPUs (AMD EPYC).", "r²SCAN single point with electric field gradients (16 atoms, 768 k-points): 20 s on 4 vCPUs (AMD EPYC).", "r²SCAN single point (16 atoms, 768 k-points): 30 s on 4 vCPUs (AMD EPYC).", "Together these used 6.5 vCPU-minutes."]}}